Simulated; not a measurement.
{"formula": "Tl3Hg2ZnF9", "space_group": "P-3m1", "property": "effective masses", "method": {"name": "r²SCAN without spin–orbit coupling or phonons, as the bare bands' conductivity masses, averaged over each edge's carriers at 300 K", "program": "The DFT code and BoltzTraP2 26.3.1", "known_error": "In our tests against HSE06 with spin–orbit coupling, r²SCAN's mean masses were 8% off for the electrons of 12 semiconductors and 13% off for the holes of nine, which were mostly too light."}, "notes": ["A carrier's mass is the harmonic mean over directions.", "The distance to the next band is the least at one k-point, among the states within 0.1 eV of the edge.", "Spin–orbit coupling on its heavy atoms can change the masses markedly.", "The remaining notes are on the crystal's structure and ground state.", "Without spin–orbit coupling, the gap in r²SCAN of a halide of Tl or Pb is typically about 10% too narrow."], "caution": "Some of these results are doubtful; see the notes after them.", "structure": {"cell": {"a": 6.206, "c": 7.53}, "sites": [["Tl", "1a", 0, 0, 0], ["Tl", "2d", "1/3", "2/3", 0.3202], ["Hg", "2d", "1/3", "2/3", 0.8116], ["Zn", "1b", 0, 0, 0.5], ["F", "3e", 0.5, 0, 0], ["F", "6i", 0.1528, 0.8472, 0.655]], "relaxed_in": "r²SCAN", "starting_structure": "a calculated one from the Alexandria database"}, "values": {"electron_mass_mₑ": 1.3, "electron_masses_by_direction_mₑ": {"in the ab plane": 0.96, "along c": 3.9}, "electron_density_of_states_mass_mₑ": 1.3, "effective_density_of_conduction_states_at_300_K_per_cm3": 3.9e+19, "conduction_bottom_at": "Γ", "distance_to_the_next_conduction_band_eV": 1.18, "hole_mass_mₑ": 1.0, "hole_masses_by_direction_mₑ": {"in the ab plane": 1.0, "along c": 1.1}, "hole_density_of_states_mass_mₑ": 6.9, "effective_density_of_valence_states_at_300_K_per_cm3": 4.5e+20, "valence_top_at": "A", "distance_to_the_next_valence_band_eV": 0.0}, "ground_state": {"method": "r²SCAN", "program": "dft", "energy_above_hull_meV_per_atom": 23, "magnetic_order": "none"}, "notes_on_the_results": {"notes": ["Two bands meet at the valence top, to within 5 meV.", "HSE06 puts the valence top at M, so the holes' masses may differ from these."]}, "run_times": {"this_property": ["r²SCAN single point with band energies, 2 runs (15 atoms, 36 k-points): 9 s (bands at 1 k-point) and 14 s (bands at 38 k-points) on 4 vCPUs (Intel Xeon).", "r²SCAN single point with band energies, 5 runs (15 atoms, 36 k-points): from 12 s (bands at 109 k-points) to 40 s (bands at 320 k-points) on 16 vCPUs (Intel Xeon), summing to 1.9 min.", "BoltzTraP2, band interpolation and Boltzmann transport (15 atoms, 3 bands, 597 irreducible k-points): 15 s on 4 vCPUs (Intel Xeon).", "Together these used 34 vCPU-minutes."]}}